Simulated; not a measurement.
{"material": "amorphous Ta₁O₂.₁₄N₀.₂₄ on monolayer WSe₂", "family": "amorphous insulators on monolayer channels", "design": {"channel": "WSe2", "host": "Ta", "guest": null, "share": 0.4, "nitrogen": 0.1}, "what": "one periodic stack of amorphous Ta₁O₂.₁₄N₀.₂₄ and monolayer WSe₂, with two interfaces", "formula": "Ta35W12H8N9O78Se24", "method": "A stack is periodic, with one perfect trigonal prismatic sheet of 12 formula units between the two faces of a film of the insulator. The film was melted and quenched alone by the learned potential PET-MAD, with every mass set to 25 u, and four hydrogens on each face, which extra anions balance (two H₂O in an oxide). Restraints kept it within 21 Å, the anions apart, and each hydrogen on an anion near its face. That potential, with D3's dispersion, laid the sheet on the film and set the stack's height. Then r²SCAN+rVV10 relaxed its atoms for up to about eight steps at Γ, and r²SCAN at one other k-point lined up the sheet and the film's middle by the potentials at their atoms. The insulator's edges are medians over 6 cells of the glass alone, which PET-MAD quenched and r²SCAN relaxed. They are from PBE0 with 1/ε∞ of exact exchange, in one snapshot of PET-MAD's zero-point and 300 K vibrations. The sheet is cut from the 2H crystal, as r²SCAN+rVV10 relaxes that. Its edges are the free sheet's in HSE06, each moved as spin–orbit coupling moves r²SCAN's. The code is our DFT code, but for the crystal, the spin–orbit shifts and the glass's ε∞, which are VASP's.", "check_against_measurements": {"summary": "This method failed its check, against 20 barriers for holes by photoemission on MoS₂ and WS₂ of one or more layers. A change of insulator was 1.31 eV off (root mean square), where 0.5 was allowed and predicting no change gives 1.28. The values were 1.0 eV off, and the worst, one each of TiO₂ and ZnO, 2.5 eV. Three changes of channel on silica were 0.95 eV off, against 0.57. Six conduction edges by internal photoemission were from 0.4 eV too low to 1.4 eV too high. These figures are from before hydrogen was tethered to the anions in the melt. The channel's gap, which the barrier for electrons subtracts, is unchecked, as are the density, the permittivity and the bonds.", "properties": {}}, "caveats": ["The barriers rest on the dipoles of the film's faces, which the potential and the assumed amount of hydrogen set, and the standard errors leave that out. The potential feels no long-range field, and nothing keeps a film unpolarised. So a stack's barriers are for the film's middle, between faces whose own can differ by 2 eV. An insulator that is grown on a sheet may meet it quite differently, and its screening of the sheet's gap isn't included.", "A stack has a gap if r²SCAN gives it over 0.3 eV at its one k-point. The others are averaged in, and the mean is unsound if they are the majority.", "By our own rule, a cell is partly crystallised if its cations' strongest Bragg peak is over half a perfect crystal's. Glassy ones have 0.15 to 0.4 of it, and some lie between.", "The hybrid's gaps of these glasses can miss those of real films by about 2 eV either way. Silica's is 9.9 eV against a measured 8.9 (Afanas'ev and Stesmans, 2000).", "The quick quench leaves defects in some films, such as molecules of water, or silicon with under four anions."], "this_stack": {"electron_barrier_ev": 0.211, "hole_barrier_ev": 2.807, "r2scan_gap_at_one_k_point_ev": 1.729}, "mean_of_all_stacks": {"electron_barrier_ev": 0.1, "hole_barrier_ev": 2.92, "percent_with_a_gap": 93.75}, "partly_crystallised": false, "strongest_bragg_peak_of_the_cations": 0.336, "closest_pair_across_without_hydrogen": {"atoms": "Se–O", "angstrom": 2.99}, "hydrogens_on_no_anion": 0, "oxygens_with_two_or_more_hydrogens": 1, "quench_ps": 13.8, "structure_from_learned_potential": {"lattice_angstrom": [[11.424, 0.0, 0.0], [-5.712, 9.894, 0.0], [0.0, 0.0, 27.116]], "sites_fractional": [["W", 0.157, 0.6586, 0.0621], ["Se", 0.8232, 0.3241, 0.0011], ["Se", 0.8239, 0.3274, 0.1225], ["W", 0.3233, 0.9915, 0.0627], ["Se", 0.9909, 0.6591, 0.0005], ["Se", 0.9901, 0.658, 0.1235], ["W", 0.1578, 0.1584, 0.0629], ["Se", 0.8236, 0.825, 0.0015], ["Se", 0.8232, 0.8237, 0.1242], ["W", 0.3235, 0.4917, 0.0623], ["Se", 0.99, 0.1566, 0.0021], ["Se", 0.9906, 0.1591, 0.1239], ["W", 0.4889, 0.8235, 0.0627], ["Se", 0.1568, 0.4913, 0.0007], ["Se", 0.1566, 0.492, 0.1233], ["W", 0.4897, 0.325, 0.0625], ["Se", 0.1572, 0.9918, 0.0013], ["Se", 0.1568, 0.9913, 0.1242], ["W", 0.6561, 0.6579, 0.0626], ["Se", 0.3232, 0.3246, 0.0011], ["Se", 0.3239, 0.3258, 0.1241], ["W", 0.8236, 0.9906, 0.0634], ["Se", 0.49, 0.6581, 0.0009], ["Se", 0.4896, 0.6578, 0.124], ["W", 0.6562, 0.1582, 0.0628], ["Se", 0.324, 0.8255, 0.001], ["Se", 0.3229, 0.8246, 0.1239], ["W", 0.8237, 0.4931, 0.0616], ["Se", 0.4905, 0.1582, 0.0013], ["Se", 0.4902, 0.1586, 0.124], ["W", 0.9905, 0.8249, 0.0626], ["Se", 0.656, 0.4915, 0.0008], ["Se", 0.6572, 0.4917, 0.1236], ["W", 0.9909, 0.3255, 0.0621], ["Se", 0.6572, 0.9907, 0.0026], ["Se", 0.6556, 0.9909, 0.1239], ["Ta", 0.4661, 0.8897, 0.3208], ["Ta", 0.0063, 0.4756, 0.747], ["O", 0.8908, 0.3171, 0.5192], ["Ta", 0.7779, 0.3985, 0.6773], ["Ta", 0.1785, 0.8573, 0.3859], ["Ta", 0.9291, 0.6764, 0.314], ["O", 0.2739, 0.9831, 0.5289], ["O", 0.8589, 0.0854, 0.4671], ["O", 0.4571, 0.0813, 0.8088], ["O", 0.392, 0.5535, 0.799], ["O", 0.9057, 0.1688, 0.6131], ["O", 0.995, 0.933, 0.5614], ["O", 0.4078, 0.212, 0.5724], ["O", 0.3998, 0.9658, 0.7181], ["O", 0.3554, 0.6543, 0.4297], ["Ta", 0.995, 0.8292, 0.6118], ["Ta", 0.4114, 0.1247, 0.7478], ["O", 0.6734, 0.1494, 0.5763], ["O", 0.3158, 0.7183, 0.6428], ["O", 0.0956, 0.7574, 0.5853], ["O", 0.0921, 0.4486, 0.4667], ["O", 0.2081, 0.2855, 0.7457], ["O", 0.5303, 0.8611, 0.5982], ["O", 0.8356, 0.42, 0.8798], ["O", 0.811, 0.7103, 0.6237], ["Ta", 0.4697, 0.1939, 0.6347], ["Ta", 0.1926, 0.8033, 0.5183], ["O", 0.916, 0.5608, 0.7974], ["O", 0.7998, 0.1756, 0.2161], ["Ta", 0.7828, 0.3539, 0.5615], ["Ta", 0.7573, 0.9514, 0.7236], ["Ta", 0.4558, 0.8864, 0.665], ["O", 0.8178, 0.5171, 0.3436], ["O", 0.9501, 0.0539, 0.7215], ["O", 0.1852, 0.4891, 0.3467], ["O", 0.7745, 0.9445, 0.5531], ["Ta", 0.9195, 0.2695, 0.4531], ["O", 0.1887, 0.633, 0.768], ["O", 0.4974, 0.4509, 0.3119], ["Ta", 0.756, 0.3582, 0.3885], ["O", 0.4389, 0.8371, 0.8272], ["O", 0.0191, 0.7366, 0.4896], ["O", 0.226, 0.0635, 0.7515], ["O", 0.5824, 0.345, 0.4008], ["O", 0.4641, 0.7759, 0.7236], ["O", 0.636, 0.573, 0.4803], ["N", 0.6681, 0.9953, 0.6724], ["O", 0.4641, 0.3142, 0.7739], ["Ta", 0.6458, 0.6319, 0.6663], ["Ta", 0.5951, 0.6496, 0.3106], ["Ta", 0.0166, 0.268, 0.337], ["Ta", 0.1532, 0.595, 0.2928], ["O", 0.578, 0.0249, 0.2775], ["O", 0.9363, 0.3617, 0.387], ["O", 0.4148, 0.5773, 0.5262], ["O", 0.7393, 0.2316, 0.438], ["O", 0.9536, 0.3545, 0.2901], ["O", 0.1594, 0.0049, 0.4134], ["Ta", 0.4639, 0.3981, 0.3786], ["O", 0.3185, 0.7438, 0.5339], ["O", 0.6492, 0.3455, 0.6165], ["O", 0.4987, 0.0225, 0.4882], ["Ta", 0.1353, 0.1224, 0.7004], ["N", 0.8478, 0.108, 0.3256], ["O", 0.5672, 0.7959, 0.325], ["Ta", 0.449, 0.8633, 0.4524], ["Ta", 0.3698, 0.7027, 0.7803], ["Ta", 0.382, 0.6578, 0.586], ["N", 0.3482, 0.4213, 0.4329], ["N", 0.6896, 0.0971, 0.8843], ["O", 0.6928, 0.5077, 0.6912], ["Ta", 0.2112, 0.4733, 0.4164], ["Ta", 0.7249, 0.0332, 0.6008], ["Ta", 0.202, 0.1799, 0.4316], ["O", 0.3027, 0.2362, 0.3662], ["O", 0.7234, 0.2088, 0.802], ["O", 0.5148, 0.6305, 0.248], ["N", 0.7141, 0.7741, 0.711], ["O", 0.6894, 0.9604, 0.7858], ["Ta", 0.3843, 0.4136, 0.7565], ["O", 0.8326, 0.5155, 0.4371], ["O", 0.1373, 0.2412, 0.2976], ["O", 0.0949, 0.6742, 0.3529], ["O", 0.8242, 0.5369, 0.5433], ["O", 0.849, 0.8125, 0.473], ["O", 0.5641, 0.6046, 0.3843], ["N", 0.8973, 0.3951, 0.6223], ["O", 0.3248, 0.9403, 0.3453], ["O", 0.3699, 0.2111, 0.4647], ["Ta", 0.8268, 0.624, 0.4846], ["O", 0.5147, 0.9316, 0.3914], ["O", 0.9374, 0.5606, 0.7032], ["O", 0.5743, 0.8021, 0.4718], ["O", 0.4268, 0.0157, 0.6268], ["O", 0.5757, 0.2296, 0.699], ["N", 0.2547, 0.8214, 0.4453], ["O", 0.0801, 0.9537, 0.6627], ["Ta", 0.9075, 0.9736, 0.5047], ["N", 0.3169, 0.7487, 0.2866], ["O", 0.0213, 0.6416, 0.2629], ["O", 0.097, 0.4336, 0.6958], ["O", 0.1317, 0.2386, 0.6522], ["O", 0.4639, 0.5068, 0.7009], ["Ta", 0.7665, 0.1784, 0.2858], ["O", 0.203, 0.4842, 0.596], ["O", 0.2021, 0.5053, 0.2424], ["Ta", 0.5974, 0.0369, 0.8235], ["O", 0.9807, 0.2698, 0.9002], ["O", 0.6256, 0.2964, 0.5156], ["N", 0.0809, 0.2556, 0.4079], ["O", 0.8393, 0.3171, 0.7227], ["O", 0.3385, 0.193, 0.6764], ["O", 0.0084, 0.8323, 0.3519], ["O", 0.6925, 0.256, 0.33], ["O", 0.0908, 0.1124, 0.4893], ["O", 0.9893, 0.3752, 0.8055], ["Ta", 0.8544, 0.2853, 0.8574], ["Ta", 0.4489, 0.1555, 0.5108], ["O", 0.774, 0.6997, 0.2943], ["Ta", 0.055, 0.3545, 0.6328], ["O", 0.5169, 0.6308, 0.6179], ["Ta", 0.4977, 0.6107, 0.4651], ["H", 0.2147, 0.2377, 0.3108], ["H", 0.4199, 0.5995, 0.2418], ["H", 0.8902, 0.2295, 0.2037], ["H", 0.1574, 0.4081, 0.2411], ["H", 0.8597, 0.5912, 0.7822], ["H", 0.6867, 0.0507, 0.9166], ["H", 0.8801, 0.5196, 0.8307], ["H", 0.0446, 0.2403, 0.894]]}, "structure_after_r2scan": {"lattice_angstrom": [[11.424, 0.0, 0.0], [-5.712, 9.894, 0.0], [0.0, 0.0, 27.116]], "sites_fractional": [["W", 0.1298, 0.6244, 0.0635], ["Se", 0.796, 0.2909, 0.0018], ["Se", 0.7965, 0.2934, 0.1246], ["W", 0.297, 0.9574, 0.064], ["Se", 0.9638, 0.6252, 0.0017], ["Se", 0.9631, 0.6239, 0.1252], ["W", 0.1316, 0.1243, 0.0641], ["Se", 0.7964, 0.7908, 0.0025], ["Se", 0.7962, 0.7899, 0.1258], ["W", 0.2962, 0.4574, 0.0636], ["Se", 0.9634, 0.1227, 0.0031], ["Se", 0.9644, 0.1247, 0.1248], ["W", 0.4626, 0.7905, 0.0639], ["Se", 0.1297, 0.4577, 0.0018], ["Se", 0.1289, 0.4571, 0.1248], ["W", 0.4636, 0.2912, 0.0638], ["Se", 0.1306, 0.9575, 0.0024], ["Se", 0.1303, 0.9571, 0.1257], ["W", 0.6296, 0.6241, 0.0639], ["Se", 0.2968, 0.2907, 0.0022], ["Se", 0.2975, 0.2919, 0.1255], ["W", 0.7958, 0.9563, 0.0644], ["Se", 0.4631, 0.6242, 0.0022], ["Se", 0.4623, 0.6238, 0.1253], ["W", 0.6301, 0.1247, 0.0639], ["Se", 0.2968, 0.7912, 0.0022], ["Se", 0.2963, 0.7902, 0.1256], ["W", 0.7967, 0.4586, 0.0631], ["Se", 0.4634, 0.1242, 0.0023], ["Se", 0.4636, 0.1246, 0.1256], ["W", 0.9634, 0.7909, 0.0639], ["Se", 0.6294, 0.4578, 0.0018], ["Se", 0.6305, 0.4579, 0.1253], ["W", 0.9626, 0.2914, 0.0633], ["Se", 0.63, 0.9571, 0.0029], ["Se", 0.6289, 0.9572, 0.1257], ["Ta", 0.4749, 0.9032, 0.321], ["Ta", 0.0151, 0.4842, 0.7471], ["O", 0.8989, 0.3289, 0.5193], ["Ta", 0.7865, 0.4088, 0.6777], ["Ta", 0.1854, 0.8671, 0.3867], ["Ta", 0.9368, 0.6891, 0.315], ["O", 0.2798, 0.9935, 0.5287], ["O", 0.8681, 0.0979, 0.4663], ["O", 0.4631, 0.0903, 0.8085], ["O", 0.4068, 0.5659, 0.7963], ["O", 0.9147, 0.1781, 0.6107], ["O", 0.0006, 0.941, 0.5603], ["O", 0.4158, 0.2234, 0.5724], ["O", 0.4071, 0.9765, 0.7167], ["O", 0.3639, 0.6673, 0.4286], ["Ta", 0.0021, 0.8382, 0.6109], ["Ta", 0.4179, 0.1336, 0.7478], ["O", 0.6812, 0.1609, 0.5769], ["O", 0.3253, 0.7281, 0.6423], ["O", 0.1025, 0.7657, 0.5846], ["O", 0.1006, 0.4614, 0.4661], ["O", 0.2144, 0.2944, 0.7443], ["O", 0.5375, 0.8713, 0.5965], ["O", 0.8442, 0.4311, 0.8764], ["O", 0.8181, 0.7195, 0.6229], ["Ta", 0.4788, 0.2053, 0.6347], ["Ta", 0.2, 0.8134, 0.5181], ["O", 0.9371, 0.5754, 0.7984], ["O", 0.8134, 0.1603, 0.2172], ["Ta", 0.7902, 0.3655, 0.561], ["Ta", 0.7628, 0.9579, 0.7237], ["Ta", 0.4651, 0.8972, 0.6641], ["O", 0.8276, 0.525, 0.3424], ["O", 0.9559, 0.0593, 0.7211], ["O", 0.1918, 0.499, 0.3453], ["O", 0.7807, 0.9525, 0.5517], ["Ta", 0.9278, 0.2824, 0.4528], ["O", 0.1993, 0.6387, 0.7657], ["O", 0.5032, 0.4648, 0.3124], ["Ta", 0.7618, 0.3662, 0.3863], ["O", 0.4454, 0.8464, 0.8265], ["O", 0.0282, 0.7466, 0.4881], ["O", 0.2317, 0.0719, 0.7511], ["O", 0.5905, 0.3556, 0.3994], ["O", 0.4751, 0.7894, 0.7227], ["O", 0.6444, 0.5847, 0.4795], ["N", 0.6768, 0.0036, 0.6714], ["O", 0.4696, 0.3226, 0.7724], ["Ta", 0.6527, 0.6399, 0.6653], ["Ta", 0.6033, 0.6639, 0.311], ["Ta", 0.0234, 0.2779, 0.3367], ["Ta", 0.1612, 0.608, 0.292], ["O", 0.5833, 0.0363, 0.2771], ["O", 0.9457, 0.3742, 0.3868], ["O", 0.4217, 0.5869, 0.5252], ["O", 0.7483, 0.2442, 0.4379], ["O", 0.9553, 0.3604, 0.29], ["O", 0.1702, 0.0191, 0.4136], ["Ta", 0.4709, 0.4097, 0.3784], ["O", 0.3258, 0.7535, 0.5336], ["O", 0.658, 0.3587, 0.6163], ["O", 0.5066, 0.0334, 0.4888], ["Ta", 0.1412, 0.1306, 0.6999], ["N", 0.8555, 0.1176, 0.3264], ["O", 0.5768, 0.8105, 0.3264], ["Ta", 0.4589, 0.8762, 0.4521], ["Ta", 0.3802, 0.7126, 0.7793], ["Ta", 0.3906, 0.6683, 0.585], ["N", 0.354, 0.4322, 0.4328], ["N", 0.6939, 0.104, 0.8845], ["O", 0.7004, 0.5179, 0.6915], ["Ta", 0.2183, 0.4854, 0.4153], ["Ta", 0.7335, 0.0435, 0.5996], ["Ta", 0.211, 0.1925, 0.4319], ["O", 0.3098, 0.2481, 0.3662], ["O", 0.7298, 0.2127, 0.8009], ["O", 0.522, 0.6429, 0.249], ["N", 0.7192, 0.7799, 0.711], ["O", 0.6958, 0.966, 0.7858], ["Ta", 0.3917, 0.4229, 0.7543], ["O", 0.8384, 0.5248, 0.4365], ["O", 0.1412, 0.2507, 0.2956], ["O", 0.1042, 0.6855, 0.3532], ["O", 0.8326, 0.5482, 0.5426], ["O", 0.8587, 0.8246, 0.4711], ["O", 0.5703, 0.6161, 0.3852], ["N", 0.9043, 0.4038, 0.6223], ["O", 0.3302, 0.9507, 0.3455], ["O", 0.3794, 0.2235, 0.4647], ["Ta", 0.8352, 0.6348, 0.4835], ["O", 0.5255, 0.9475, 0.3918], ["O", 0.9452, 0.5694, 0.7032], ["O", 0.5829, 0.8127, 0.4714], ["O", 0.4377, 0.0278, 0.6257], ["O", 0.5834, 0.2395, 0.6988], ["N", 0.2654, 0.8345, 0.4455], ["O", 0.0883, 0.9642, 0.6613], ["Ta", 0.9151, 0.9839, 0.5037], ["N", 0.3272, 0.7589, 0.2881], ["O", 0.0329, 0.6603, 0.2637], ["O", 0.104, 0.4411, 0.6944], ["O", 0.138, 0.2462, 0.6512], ["O", 0.4689, 0.5117, 0.6975], ["Ta", 0.7764, 0.1842, 0.2841], ["O", 0.2116, 0.4939, 0.5948], ["O", 0.2031, 0.5199, 0.2404], ["Ta", 0.6024, 0.0427, 0.8239], ["O", 0.9858, 0.2797, 0.8992], ["O", 0.633, 0.3062, 0.5156], ["N", 0.0897, 0.2689, 0.4073], ["O", 0.8472, 0.3257, 0.7224], ["O", 0.3451, 0.2009, 0.676], ["O", 0.0098, 0.8373, 0.3571], ["O", 0.6987, 0.2612, 0.3295], ["O", 0.0994, 0.1253, 0.4894], ["O", 0.9958, 0.3812, 0.8042], ["Ta", 0.8598, 0.2928, 0.8564], ["Ta", 0.4553, 0.1657, 0.5112], ["O", 0.7828, 0.7129, 0.2958], ["Ta", 0.0638, 0.3642, 0.6316], ["O", 0.5264, 0.6421, 0.6161], ["Ta", 0.506, 0.622, 0.4641], ["H", 0.224, 0.2562, 0.3078], ["H", 0.4265, 0.5998, 0.2406], ["H", 0.8991, 0.1744, 0.2052], ["H", 0.1544, 0.4245, 0.2333], ["H", 0.8926, 0.6212, 0.7853], ["H", 0.6826, 0.0619, 0.9184], ["H", 0.8985, 0.5319, 0.8318], ["H", 0.9944, 0.2062, 0.9121]]}, "definitions": "The barrier for holes is the channel's valence edge less the insulator's, and that for electrons is the insulator's conduction edge less the channel's. By our own rule, the glass's valence edge passes over one filled level for every 20 anions, which in oxides usually puts it 0.2 to 0.7 eV under the highest, and with nitrogen can put it further. Its conduction edge passes over up to as many empty levels that are spread over fewer than ten atoms.", "run_times": ["r²SCAN and HSE06 on the channel in our DFT code, 2 runs (3 to 12 atoms): 24 to 45 s each on 16 vCPUs (AMD EPYC, Intel Xeon).", "melt, quench and vibrations of the glass with PET-MAD, 6 runs (98 atoms): 808 to 2,066 s each on 4 vCPUs (AMD EPYC, Intel Xeon).", "r²SCAN relaxation of the glass in our DFT code, 6 runs (98 atoms): 106 to 384 s each on 16 vCPUs (AMD EPYC).", "levels of the glass in our DFT code, once with HSE06 and twice with dielectric-dependent PBE0, 6 runs (98 atoms): 179 to 394 s each on 16 vCPUs (AMD EPYC).", "melt and quench of the film with PET-MAD, 16 runs (130 atoms): 721 to 2,483 s each on 4 vCPUs (AMD EPYC, Intel Xeon).", "relaxation of the sheet on the film with PET-MAD and D3, 16 runs (166 atoms): 182 to 641 s each on 4 vCPUs (AMD EPYC, Intel Xeon).", "r²SCAN+rVV10 relaxation of the stack in our DFT code, 16 runs (166 atoms): 84 to 147 s each on 16 vCPUs (AMD EPYC, Intel Xeon)."]}